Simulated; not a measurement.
{"formula": "SrCo2In5", "space_group": "Immm", "property": "magnetocrystalline anisotropy and orbital moments", "method": {"name": "r²SCAN with spin–orbit coupling, in the projected form, by second variation, summed by tetrahedra", "program": "dft", "known_error": "On 20 ferromagnetic metals in our tests, given their measured structures and orders, it had the measured easy direction for 16 and the anisotropy constant within a factor of two for 10, but another order can reverse its sign. r²SCAN has no unique form for spins that can tilt. On 60 random magnets with small cells, in the DFT code but with smearing, older PAW data and coarser k-meshes, the spin–orbit part in its multicollinear form, which we trust less, differed from the projected form's by a median of 21%, and had the other sign for 6. In the projected form, second variation came within 10% of self-consistent runs for 56 of the 58 of those that had both."}, "notes": ["The anisotropy is for 0 K, and includes the dipolar energy. We haven't tested the orbital moments against measurements.", "The remaining notes are on the crystal's structure and ground state.", "r²SCAN puts the magnetic metals Cr, Fe and Co too low in energy beside many of their compounds, so one that has been made can seem unstable, most of all where that element is among its competing phases.", "r²SCAN can give a metal moments that are too large, or that the real one lacks, and can choose the wrong order."], "caution": "Some of these results are doubtful; see the notes after them.", "values": {"anisotropy_constant_MJ_per_m3": 0.023, "anisotropy_energy_meV_per_magnetic_atom": 0.013, "easy_axis": "[0 1 −3]", "hard_axis": "[0 1 0.17]", "direction_is_clear_of_the_k_point_error": false, "orbital_moments_μB": {"spins along [0 1 −3]": {"Co": 0.099}, "spins along a": {"Co": 0.098}}}, "structure": {"cell": {"a": 4.314, "b": 7.802, "c": 10.802}, "sites": [["Sr", "2a", 0, 0, 0], ["Co", "4j", 0.5, 0, 0.263], ["In", "2d", 0.5, 0, 0.5], ["In", "8l", 0, 0.1969, 0.3435]], "relaxed_in": "r²SCAN", "starting_structure": "a guess, made by putting other elements into a known structure and scaling its cell"}, "ground_state": {"method": "r²SCAN", "program": "dft", "energy_above_hull_meV_per_atom": 134, "magnetic_order": "antiferromagnetic"}, "notes_on_the_results": {"notes": ["In the calculated order, spins are parallel out to 4.31 Å, and opposed in half of the Co–Co pairs at 4.47 Å and in all at 5.12 Å. The real crystal's pattern can be another.", "Spin–orbit coupling is added to the collinear state by second variation. In r²SCAN the spin moments within atomic spheres are Co ±1.56 μB.", "The easiest direction comes out as [0 1 −3]. Spins along a cost 0.0133 meV per magnetic atom more, and along [0 1 0.17], the hardest, 0.1948. The barrier between the first two is K = 0.0234 MJ/m³, to within about 0.0218 from the k-points and how they are summed. K is too near its error, so which direction is easier isn't settled. The order has less symmetry than the crystal, and this is for the domain whose spins are reversed by the shortest step along [1 1 −1] and kept by that along [111].", "In meV per magnetic atom, the energy along a less that along [0 1 −3] is made of +0.0046 from spin–orbit coupling in second variation with smearing, +0.0148 from removing the smearing and −0.0061 from the dipolar fields between the atoms (without a sample's shape). Half the change in each element's spin–orbit energy is Sr −0.0015, Co −0.0440, In +0.0512. That splits what two elements cause together equally between them, and would add up to the first part if second order were exact. The shares leave out what removing the smearing adds, so they are at best a rough guide to which element causes the anisotropy.", "Orbital moments are means over a site's atoms, projected on orthogonalised (Löwdin) atomic orbitals, in second variation, and positive where parallel to the atom's spin.", "The elements' parts nearly cancel, so second variation may be far off a self-consistent result.", "The dipolar part is summed over the spin density of the run without spin–orbit coupling. It leaves out each atom's field on itself, taking an atom to be all the points that lie nearest to it. With touching spheres as the atoms, it would be −0.0071 meV per magnetic atom, in place of −0.0061.", "In its projected form, r²SCAN sees the spin density only along the direction that is being tested, so a tilt of the spins away from that direction has no exchange field.", "The finest k-mesh has 1,080 points. The directions' energies are summed on it by tetrahedra, which have no smearing but converge more slowly with the k-mesh. The density, the spin and orbital moments and the elements' shares have a Gaussian smearing of 0.1 eV. The PAW data and the cutoff, of 561 eV, are the defaults of the DFT code.", "The remaining notes are on the crystal's structure and ground state.", "In its magnetic order, a distortion strains the crystal by up to 0.3% and shifts atoms by up to 0.01 Å, which is averaged out in the structure that is given."]}, "run_times": {"this_property": ["r²SCAN single point (16 atoms, 135 k-points, spin-polarised): 73 s on 8 vCPUs (Intel Xeon).", "NumPy and SciPy, dipolar sum over the spin density: 10 s on 8 vCPUs (Intel Xeon).", "r²SCAN single point with force-theorem magnetic anisotropy, continued from the converged state (16 atoms, 135 k-points, 1,080-point k-mesh for the non-self-consistent bands, spin-polarised): 14 min on 8 vCPUs (Intel Xeon).", "Together these used 2.1 vCPU-hours."]}}